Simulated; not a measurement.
{"film": "amorphous In–Ga–Zn oxide (In:Ga:Zn = 1:1:2)", "defect": "one added H", "method": "Plane-wave PAW DFT in VASP 6.6.1, with the potentials In_d, Ga_d_GW, Zn, O and H, at 450 eV, in a periodic amorphous cell of about 72 metal atoms, made self-consistent at the one k-point (¼, ¼, ¼). Each run begins with a rough one in PBEsol, which in a charged cell gives a BRMIX warning, as it starts from neutral atoms. Every run is a single point at a structure that r²SCAN relaxed in our DFT code, in a cell that a learned potential had quenched. A defect's structure is a minimum from a search about one site. It needn't be the lowest there, nor its charge the stable one. The cell has one defect for about 100 O, and a uniform background cancels any charge. Its O are matched to the perfect film's by the least movement, which also names any vacant site, and a distance from the defect is from the nearest of that site and its H. r²SCAN and LAK are meta-GGAs, and HSE06 is a screened hybrid. A quadrupole coupling, as NMR sees it, is C_Q = eQV_zz/h, where V_zz is the largest principal value in size of the electric field gradient at the nucleus, with the atoms at rest and no spin. η is that tensor's asymmetry, from 0 to 1, and near 1 the sign of C_Q means little. Q is 2.85783 for ²H, −25.58 for ¹⁷O, 772 for ¹¹⁵In, 107 for ⁷¹Ga and 122 for ⁶⁷Zn, in mb (Pyykkö, Mol. Phys. 116, 1328, 2018), the last good to 8%. The cores are frozen, so their polarisation is left out. The atoms described are any H, any hydroxyl's O, the nearest metal to any H on metal and, where electrons are trapped, the nearby metal or pair of metals whose spheres gain most s electrons in r²SCAN. Beside an H, those must also match the metals that hold the electrons in our DFT code. If that leaves no O or no metal, the most changed one is added, which is that within 4 Å whose 1s level the defect moves most, up or down. In, Ga and Zn count as bonded to O within 2.65, 2.35 and 2.5 Å, and to H within 2.45, 2.2 and 2.25, and H to O within 1.3.", "film's_making": "The film is modelled by 8 cubic, periodic and stoichiometric cells of 162 atoms, with no surface and no hydrogen of their own. A learned potential cooled each from a melt, at 30 K/ps from 1,900 to 700 K, at no pressure. Most compositions were cooled more slowly, but those like this one then tend to crystallise. r²SCAN relaxed the cells to zero pressure, though a cube keeps a shear stress of about 1 GPa, and aged them: it put a vacancy (neutral, and +2) or a proton at each O, or a hydride beside each metal atom, relaxed, undid that and relaxed again, and kept any form that was over 0.04 eV lower with no O–O or metal–metal bond. A wider search can still find lower ones. A sputtered or ALD film isn't made so, and its structure may differ.", "known_errors": "Against PySCF's r²SCAN with all electrons in 11 small molecules, the gradients at In, Ga and Zn were on average 10 to 12% too small with the usual potentials, and 2 to 4% with semicore ones, which free the next s and p shells. With either they were about 4% too small at O, and 3% too large at H. In four cells of amorphous InGaZnO₄, semicore potentials raised In's by 10%, Ga's by 9% and Zn's by 4%. No value here is corrected for that. In five defects' cells with the usual potentials, a cutoff of 600 eV or four k-points moved an element's in r²SCAN by under 1% on average. No larger cell was tried, and no second code has repeated a film.", "lab_check": "Against seven measured couplings of Zn, Ga and O in crystalline oxides and hydroxides, r²SCAN's median miss was 20%, which misses our bar of 15%, LAK's 20% and HSE06's 18%. r²SCAN's were 20 to 26% too small at three Ga, 43% at the one Zn, and up to 17% too large at three O. With semicore potentials, which we tried afterwards, its median miss was 18%. We found none at In or H, or in a film.", "series": "Quadrupole couplings: added H atoms in amorphous In–Ga–Zn oxide (In:Ga:Zn = 1:1:2)", "cell": {"name": "cell 3, site 122", "atoms_with_no_defect": "In18 Ga18 Zn36 O90", "side_Å": 12.61, "film's_density_g/cm³": 5.67}, "charge": "+1", "hydrogen_is": "a hydroxyl", "atoms_within_4_Å_of_the_defect_or_described_below,_by_their_numbers_in_this_cell,_xyz_in_Å": "H 162: 0.00 0.00 0.00; O 112: -0.12 0.84 -0.47; O 150: -2.07 -0.80 0.37; Ga 31: -1.72 1.34 0.56; Zn 68: -0.29 -0.08 -2.35; Zn 46: 1.64 1.91 0.32; Zn 55: 1.48 -1.37 1.64; O 141: 1.73 0.63 1.84; O 79: -0.39 -1.93 -1.82; O 122: -1.22 0.85 2.33; O 156: 0.52 -2.84 0.90; In 17: -1.39 -2.73 -0.12; O 157: 3.13 1.09 -0.69; Zn 62: 0.50 0.85 3.28; O 138: 1.50 -0.41 -3.16; Zn 67: 2.32 1.22 -2.48; In 15: -2.64 -0.74 2.42; O 155: -1.68 3.20 0.72; O 74: 0.72 2.48 -2.67; O 80: -2.20 2.57 -1.96; O 73: 0.70 -1.25 3.65; O 94: -3.64 1.34 0.75; O 97: 3.46 -1.22 1.49", "nuclei": [{"nucleus": "²H of atom 162", "is": "a hydroxyl's H", "neighbours_(and_how_many_O_each_metal_has)": "nearest O at 0.971 and 2.25 Å; its O has Ga at 1.97 Å (5 O), Zn at 2.10 Å (4 O), Zn at 2.21 Å (4 O)", "C_Q_MHz": {"r²SCAN": 0.29, "LAK": 0.291, "HSE06": 0.293}, "η": {"r²SCAN": 0.04, "LAK": 0.04, "HSE06": 0.04}}, {"nucleus": "¹⁷O of atom 112", "is": "a hydroxyl's O", "neighbours_(and_how_many_O_each_metal_has)": "Ga at 1.97 Å (5 O), Zn at 2.10 Å (4 O), Zn at 2.21 Å (4 O); H at 0.971 Å", "from_the_defect_Å": 0.97, "in_the_perfect_film": "Ga at 1.84 Å (5 O), Zn at 1.91 Å (4 O), Zn at 1.97 Å (4 O)", "moved_from_there_Å": 0.09, "in_the_perfect_film_in_r²SCAN": {"C_Q_MHz": 6.21, "η": 0.21}, "C_Q_MHz": {"r²SCAN": -5.54, "LAK": -5.91, "HSE06": -5.55}, "η": {"r²SCAN": 0.42, "LAK": 0.38, "HSE06": 0.44}}, {"nucleus": "⁷¹Ga of atom 31", "is": "the most changed metal within 4 Å", "neighbours": "O at 1.87, 1.90, 1.93, 1.97 and 2.18 Å; nearest metal In at 2.94 Å", "from_the_defect_Å": 2.25, "in_the_perfect_film": "O at 1.84, 1.91, 1.91, 2.01 and 2.19 Å; nearest metal In at 2.94 Å", "moved_from_there_Å": 0.15, "in_the_perfect_film_in_r²SCAN": {"C_Q_MHz": -19.9, "η": 0.89}, "C_Q_MHz": {"r²SCAN": 12.8, "LAK": 13.0, "HSE06": 13.3}, "η": {"r²SCAN": 0.47, "LAK": 0.46, "HSE06": 0.46}}], "other_atoms_within_4_Å": {"columns": "the atom (and its neighbours), its distance from the defect in Å, C_Q in MHz in the perfect film in r²SCAN, the same here in r²SCAN, LAK and HSE06, and η here in r²SCAN", "rows": ["O 150 (In2GaZn) 2.25 3.26 2.90 2.80 3.02 0.76", "Zn 68 (4 O) 2.36 18.9 -16.7 -16.9 -17.3 0.36", "Zn 46 (4 O) 2.54 -15.1 -26.3 -26.6 -27.5 0.91", "Zn 55 (4 O) 2.60 -32.2 30.5 31.0 31.1 0.88", "O 141 (GaZn3) 2.60 -1.15 -1.00 -0.89 -1.07 0.39", "O 79 (In2GaZn) 2.68 1.27 1.59 1.38 1.75 0.33", "O 122 (InGaZn2) 2.76 2.23 2.39 2.26 2.51 0.83", "O 156 (In2Zn) 3.02 4.74 5.06 4.67 5.31 0.29", "In 17 (5 O) 3.06 189 -204 -203 -216 0.83", "O 157 (Zn4) 3.39 -2.43 2.38 2.28 2.45 0.90", "Zn 62 (4 O) 3.42 -23.7 -24.8 -24.9 -26.3 0.53", "O 138 (InZn3) 3.52 2.54 2.32 2.17 2.41 0.83", "Zn 67 (4 O) 3.61 15.2 15.6 15.9 15.9 0.66", "In 15 (5 O) 3.66 108 85 84 89 0.97", "O 155 (InGaZn2) 3.69 3.58 3.94 3.72 4.10 0.41", "O 74 (GaZn2) 3.71 5.12 5.14 4.77 5.32 0.50", "O 80 (Ga2Zn) 3.90 4.50 3.72 3.54 3.82 0.94", "O 73 (GaZn3) 3.92 3.08 3.15 2.94 3.33 0.47", "O 94 (In2GaZn) 3.96 3.90 3.90 3.71 4.02 0.83", "O 97 (GaZn3) 3.96 0.98 1.15 1.11 1.17 0.45"]}, "run_times": ["r²SCAN ground state, with core levels and field gradients, in VASP, 2 runs (162 to 163 atoms): 491 to 532 s each on 16 vCPUs (AMD EPYC, Intel Xeon).", "LAK ground state, with core levels and field gradients, in VASP (163 atoms): 936 s on 16 vCPUs (AMD EPYC).", "HSE06 ground state, with core levels and field gradients, in VASP (163 atoms): 2,822 s on 16 vCPUs (AMD EPYC)."]}